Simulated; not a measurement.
{"formula": "SrLaInO4", "space_group": "Pca2_1", "property": "point defect", "of": {"defect": "Li on Sr's site"}, "method": {"name": "HSE06 supercell at one k-point, with the atoms held where r²SCAN left them after a search in PBEsol, and corrected for its size", "program": "VASP 6.6.1, with our DFT code for the band gap and the permittivities, and pydefect 0.10.1 for the correction", "known_error": "Only two deep acceptors' levels were checked, which were 0.06 and 0.13 eV deeper than measured; it binds localised holes less deeply than our study in r²SCAN, by up to 2 eV in the widest gaps."}, "notes": ["Charges from +3 to −1 were calculated, in a supercell of 112 atoms whose images lie 11.9 Å apart. There, at one mean-value k-point, away from Γ, VASP relaxed 17 defect structures with PBEsol, and then, with r²SCAN, the best at each charge that the defect held. A relaxation stops, often at its first step in the second functional, once it is predicted to gain under 4 meV more in the first or 8 meV in the second, and that gain is counted. One that runs out of steps may have up to 50 meV left. The size correction (after Kumagai and Oba) uses a static permittivity of 17.6 to 17.9 by axis.", "This Li has no valence electron left to give once the defect's charge is −1, so at +1 the further holes are on the host's atoms. Only the nearest neighbours are listed, so longer bonds may be left out.", "The remaining notes are on the crystal's structure and ground state.", "The gap in r²SCAN is typically 20 to 30% too narrow, by our tests."], "caution": "Some of these results are doubtful; see the notes after them.", "values": {"host_band_gap_eV": 4.31, "stable_charges": null, "transition_levels": [{"charges": "+2/+1", "above_valence_band_eV": null, "below_conduction_band_eV": null}, {"charges": "+1/-1", "above_valence_band_eV": null, "below_conduction_band_eV": null}]}, "structure": {"cell": {"a": 12.557, "b": 5.945, "c": 5.86}, "sites": [["Sr", "4a", 0.1477, 0.2067, 0], ["La", "4a", 0.146, 0.6932, 0.4808], ["In", "4a", 0.0005, 0.2461, 0.4895], ["O", "4a", 0.0281, 0.46, 0.7804], ["O", "4a", 0.0324, 0.9511, 0.69], ["O", "4a", 0.1696, 0.3008, 0.4138], ["O", "4a", 0.1744, 0.7756, 0.0823]], "relaxed_in": "r²SCAN", "starting_structure": "a calculated one from the Materials Project"}, "ground_state": {"method": "r²SCAN", "program": "our DFT code", "energy_above_hull_meV_per_atom": 35, "magnetic_order": "none"}, "notes_on_the_results": {"notes": ["VASP then ran HSE06 on four of the defect's structures and on the perfect cell, with the atoms held. Those are the states that were stable in r²SCAN or might become so, and the hybrid hasn't tested any other charge. The valence-band top is the perfect cell's highest level, moved by r²SCAN's step from its k-point to the true top, and the gap of 4.3 eV is HSE06's by our DFT code.", "As the Fermi level rises through the gap, the defect's charge seems to go from +2 to +1, then −1. (+2/+1) isn't settled, and came out 0.11 eV above the valence-band top and 4.20 eV below the conduction-band bottom. (+1/−1) isn't settled: at a charge of 0, the study in r²SCAN, with self-interaction taken out, traps its hole, and the hybrid binds it less than that study does, and by under 0.6 eV if at all, on a structure from that study. Whatever that state's energy, the charges +1 and −1 cross 0.66 eV above the valence-band top and 3.65 eV below the conduction-band bottom, so the acceptor level is at least that deep. The charge of +1 may not be stable at all, since the state at a charge of 0 may lie lower.", "Counting from the valence-band top, the study from r²SCAN's energies, in the same gap, has (+2/0) unsettled at 0.19 eV; (0/−1) at 0.93 eV. That study's energy at a charge of 0 isn't plain r²SCAN's, whose self-interaction tends to spread a carrier. The trapped hole's energy is taken from its orbital, as calculated in the same structure without that carrier.", "At a charge of −1, it has 3 O at 2.07 to 2.17 Å, where Sr had 6 O at 2.41 to 2.78 Å (of which 3 O are now 3.27 to 3.61 Å away), and lies 0.7 Å off the site. At a charge of +1, it has 3 O at 2.03 to 2.13 Å, where Sr had 6 O at 2.41 to 2.78 Å (of which 3 O are now 3.31 to 3.69 Å away), and lies 0.9 Å off the site, and one O atom has moved 1.7 Å off its site, and two O have formed a bond of 1.54 Å. At a charge of +2, with one unpaired electron and 86% of the atoms' spin on two O, it has 4 O at 2.07 to 2.31 Å, where Sr had 6 O at 2.41 to 2.78 Å (of which 2 O are now 3.24 to 3.53 Å away), and lies 0.6 Å off the site, and one O atom has moved 1.9 Å towards the defect's site, and two O have formed a bond of 1.40 Å.", "At a charge of +2, HSE06 leaves a force of 2.5 eV/Å, net of any in the perfect cell, on an atom, so that state might gain up to some tenths of an eV by relaxing. With self-interaction taken out, the study in r²SCAN traps a hole 0.93 eV from the valence-band top, at a charge of 0. Methods can differ by half an eV or more on such a carrier, even on one structure.", "That near the valence-band top, and at so high a charge, (+2/+1) may not lie in the gap at all, given the error of the correction for the cell's size.", "These further numbers aren't settled. A state at a charge of 0 isn't counted, since a carrier is bound less than in r²SCAN with its self-interaction taken out. If it is counted, then by HSE06's own states, at +2, +1, 0 and −1, the metastable (0/−1) lies 0.53 eV above the valence-band top.", "HSE06 often makes so wide a gap too narrow, by a few tenths of an eV or, in the widest, by over 2 eV, so levels may lie further from one edge or both than is given, and one just inside the true gap may be missed."]}, "run_times": {"this_property": ["Our DFT code, r²SCAN single point (28 atoms, 24 k-points): 27 s on 4 vCPUs (Intel Xeon 6975P-C).", "Our DFT code, HSE06 single point with band energies (28 atoms, 18 k-points, bands at 1 k-point): 2.5 min on 16 vCPUs (AMD EPYC).", "Our DFT code, r²SCAN single point with band energies (28 atoms, 75 k-points, bands at 4 k-points): 16 s on 4 vCPUs (AMD EPYC 9R05).", "Our DFT code, r²SCAN DFPT Γ-point phonons, permittivity and Born charges with their ground state (28 atoms, 24 k-points, further k-points of its own for the field's response): 7.1 min on 4 vCPUs (Intel Xeon 6975P-C).", "pydefect, finite-size charge corrections, 29 runs: 2 to 4 s each on 4 vCPUs, summing to 71 s.", "Its runs, timed or not, include those on the perfect crystal, and the semilocal search for the defect's structures."]}}